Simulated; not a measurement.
{"formula": "LaRhC2", "space_group": "P4_1", "property": "a calculation that gave no result", "of": {"calculation": "a search for hops in a learned potential", "settings": {"ion": "La", "by": "interstitial"}}, "method": {"name": "a search for hops in a learned potential, for the crystal as relaxed in r²SCAN", "program": "UPET 0.3.1, and the DFT code"}, "caution": "The crystal's structure or ground state is in some doubt; see the notes after the results.", "structure": {"cell": {"a": 3.981, "c": 15.32}, "sites": [["La", "4a", 0.1509, 0.1501, 0], ["Rh", "4a", 0.34, 0.3512, 0.5938], ["C", "4a", 0.1561, 0.6554, 0.1373], ["C", "4a", 0.3317, 0.3521, 0.4589]], "relaxed_in": "r²SCAN", "starting_structure": "a calculated one from the Materials Project"}, "ground_state": {"method": "r²SCAN", "program": "dft", "energy_above_hull_meV_per_atom": 0, "magnetic_order": "none"}, "notes_on_the_results": {"notes": ["No barrier is given for interstitial La, since the search in the learned potential failed to reach the saddle of a hop that may decide the barrier, and a second search, in PET-OMat, gave no sound path either. So DFT had no sound path to calculate. The search ran in the learned potential PET-MAD, in a supercell of 128 atoms that repeats every 11.3 Å, with the crystal's lattice held. The interstitial and its saddles were then relaxed again in a cell of 256 atoms (15.9 Å), whose energies are given. The interstitial can rest in several forms. The lowest turned up only along one of the paths, and is at (0.24, 0.49, 0.61), with 4 C at 2.46 to 2.66 Å, 1 more C at 2.92 Å, 2 Rh at 2.96 to 3.18 Å and 4 La at 3.09 to 3.52 Å (2 atoms of C and Rh have moved up to 2.3 Å). Form A, which is 0.13 eV higher, is at (0.27, 0.16, 0.16), with 4 C at 2.57 Å, 6 Rh at 2.86 to 3.32 Å and 3 La at 2.84 to 3.02 Å. Form B, which is 0.24 eV higher, is at (0.61, 0.46, 0.10), with 4 C at 2.40 to 2.60 Å, 2 Rh at 2.96 to 2.99 Å and 3 La at 3.06 to 3.14 Å (1 atom of Rh has moved 2.3 Å). Energies are counted from the interstitial's lowest form. The interstitial's lowest hops are one from form A to form B, of 3.06 Å, with its saddle at 0.66 eV; one from form A to form A, in which 2 atoms move together, by 2.52 and 2.15 Å, at 0.70 eV; one from form A to form A, in which 2 atoms move together, by 2.68 and 2.52 Å, at 1.04 eV; one from form A to form B, in which 2 atoms move together, by 2.87 and 2.68 Å, at 1.04 eV; one from form A to form B, in which 2 atoms move together, by 2.83 and 2.52 Å, at 1.44 eV. Of 40 candidate hops, 20 were followed to a saddle, and 13 of those proved to be several hops in a row. The search dropped 1 of the 40 beforehand, for lying over about 5 eV halfway or for sliding to another resting place. As the potential relaxes them, without DFT, the hops that it followed to a saddle cross the crystal along c at 0.70 eV, which is at best an upper limit. That figure doesn't count as a value. Halfway along, and roughly relaxed by the potential in the smaller cell, one hop whose saddle wasn't reached lies at 0.61 eV. The search broke down there, so that is no result. Its band had its highest image at 2.20 eV when given up, which is no result either. The search was then repeated with PET-OMat as the potential. As the potential relaxes them, without DFT, the hops that it followed to a saddle cross the crystal along c at 0.61 eV, which is at best an upper limit. That figure doesn't count as a value. Halfway along, and roughly relaxed by the potential in the smaller cell, one hop whose saddle wasn't reached lies at 0.28 eV (though its saddle is probably over 0.54). The search broke down there, so that is no result. Its band had its highest image at 2.68 eV when given up, which is no result either. Every barrier, place, length and energy here, but the perfect crystal's, comes from structures that the learned potential relaxed and DFT didn't. Fixed settings of the search for hops, unless a run says otherwise: BFGS relaxes the defect's forms to 0.015 eV/Å or for 150 steps, whichever comes first. Each hop is first relaxed halfway along, in up to 5 of the roomiest ways past the atoms in between. Only hops that may bear on a barrier, and a few more, get a band, by one of those ways. Another way gets one only if its middle lies below that band's top, so a lower way can be missed. A band starts with 5 to 9 images between its ends, and has springs of 1 eV/Å² and the improved tangent. FIRE moves it to 0.3 eV/Å or for 25 steps, and then, with its top image climbing and looser limits for the others, to 0.04 eV/Å or for 80 steps. A band that passes a resting place is split there. A top image that hasn't settled is then moved on its own, by BFGS. A hop is given up if its ends relax to other places, if over 0.12 eV/Å is left on its top image, or if an atom jumps over 2.2 Å between images. In a larger cell BFGS relaxes each form and saddle to 0.01 eV/Å or for 110 steps, with a saddle kept from moving along its unstable mode, or along its band if none is found. It counts as lost there if its fastest atom's distance to one of its 4 nearest neighbours changes by over 0.3 Å. Any band still running 120 minutes into the search is stopped, and so is any relaxation at 180 minutes. Fixed settings of the denser bands in PET-MAD: up to 12 hops that still have no saddle, and may decide the easiest path or the barrier that was asked for, get such bands from two starts, and keep the lower. Those have 7 to 35 images between their ends, whatever number the run has set, and springs of 5 eV/Å². FIRE moves them whole for up to 250 steps, and only then do their top images climb, by BFGS. They are given up 220 minutes into the search, and in this potential the search's other two limits on time are 180 minutes longer than usual. Within one search, any second potential only recalculates the energies, with no atom moved, and its figures aren't given here.", "The remaining notes are on the crystal's structure and ground state.", "The ground state's bands, in r²SCAN, touch or overlap only slightly, and that functional can close a real gap."]}, "run_times": {"this_calculation": ["The learned potential PET-MAD, relaxations and nudged elastic bands for an interstitial's hops, then single points of the smaller cell in PET-OMat (129 atoms, at least 20 paths, minima and saddles relaxed again with 257 atoms): 5.2 h on 16 vCPUs (AMD EPYC).", "The learned potential PET-OMat, relaxations and nudged elastic bands for an interstitial's hops, then single points of the smaller cell in PET-MAD (129 atoms, at least 26 paths, minima and saddles relaxed again with 257 atoms): 4.6 h on 16 vCPUs (Intel Xeon).", "Together these used 156 vCPU-hours."]}}